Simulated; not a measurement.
{"formula": "Zr5Sn3B", "space_group": "P6_3/mcm", "property": "surface energy and work function", "of": {"face": "(0 0 0 1)", "terminations": ["Zr3Sn3, with Zr2B at 1.46 Å beneath it as cut", "Zr2B, with Zr3Sn3 at 1.46 Å beneath it as cut"]}, "method": {"name": "r²SCAN on a slab", "program": "dft", "known_error": "In our r²SCAN tests, work functions were 0.2 eV too low on average and up to 0.7 (37 faces of 16 crystals), and five elements' mean surface energies within 21% of measurement; compounds' are untested."}, "notes": ["The surface stress is rough: in our test on one face of a metal, it went from 0.8 to 1.9 N/m with the mesh and the thickness.", "The cut breaks 22.1 Zr–Zr (2.91 to 3.68 Å), 18.9 Zr–Sn (2.99 to 3.25 Å), 4.7 Sn–Sn (3.39 Å) and 4.7 Zr–B (2.44 Å) bonds per nm², for the two new faces together.", "The slab's two sides differ, so its energy and stress are their means, and any pair of numbers is in the order of the terminations.", "The slab is bare and stoichiometric. A learned potential (PET-OMat) chose its cut and starting positions, from which r²SCAN relaxed it, with its middle held. A reconstruction may have been missed, and no other thickness was tried.", "The values leave out spin–orbit coupling."], "caution": "Some of these results are doubtful; see the notes after them.", "values": {"mean_surface_energy_J_per_m2": 1.71, "work_function_eV": [4.23, 2.81], "mean_tensile_surface_stress_averaged_over_directions_N_per_m": 0.9, "outer_atoms_move_out_from_slab_middle_A": [{"Zr": -0.23, "Sn": 0.11}, {"Zr": -0.06, "B": -1.11}]}, "structure": {"cell": {"a": 8.552, "c": 5.829}, "sites": [["Zr", "4d", "1/3", "2/3", 0], ["Zr", "6g", 0.2295, 0, 0.25], ["Sn", "6g", 0.6013, 0, 0.25], ["B", "2b", 0, 0, 0]], "relaxed_in": "r²SCAN", "starting_structure": "a calculated one from the Materials Project", "slab": {"atoms": 36, "thickness_A": 11.7, "surface_cell": {"a": 8.55, "b": 8.55, "gamma": 120.0}}}, "ground_state": {"method": "r²SCAN", "program": "dft", "energy_above_hull_meV_per_atom": 0, "magnetic_order": "none"}, "notes_on_the_results": {"notes": ["Relaxing forms new B–B bonds of 1.81 Å.", "It moves B atoms by up to 1.1 Å, so the values are of a face that has rearranged, and may no longer end as it was cut.", "Another cut of this face gives 1.65 J/m².", "Another cut of this face gives 1.67 J/m², as the mean of its two sides."]}, "run_times": {"this_property": ["The learned potential PET-OMat, first guess at the structure, which DFT may not use (18 atoms): 8 s on 4 vCPUs (Intel Xeon).", "The learned potential PET-OMat, screening and relaxations of candidate slabs, 3 runs (at most 112 atoms): from 69 s (1 face) to 2.7 min (12 faces) on 16 vCPUs, summing to 5.2 min.", "r²SCAN relaxation in a fixed cell (36 atoms, 35 k-points, cell with vacuum, 4 steps): 26 s on 16 vCPUs (AMD EPYC).", "r²SCAN single point, 3 runs: from 66 s (18 atoms, 640 k-points) to 2.8 min (18 atoms, 630 k-points) on 4 vCPUs, summing to 5.3 min.", "r²SCAN single point (36 atoms, 336 k-points): 3.3 min on 16 vCPUs (AMD EPYC).", "r²SCAN relaxation in a fixed cell, 4 runs (cell with vacuum): from 28 s (36 atoms, 25 k-points, 5 steps) to 2.2 min (72 atoms, 15 k-points, 6 steps) on 16 vCPUs (AMD EPYC), summing to 4.2 min.", "r²SCAN single point, 5 runs: from 18 s (18 atoms, 588 k-points) to 2.6 min (72 atoms, 28 k-points, cell with vacuum) on 16 vCPUs, summing to 5.0 min.", "Together these used 5.2 vCPU-hours.", "These runs were for 5 cuts of its faces together."]}}